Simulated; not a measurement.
{"molecule": "ZnH(OEt)", "what": "The cross section and rate for the ionisation of ethoxohydridozinc by electrons, with its polarisability, in the gas", "formula": "C2H6OZn", "ligands": {"OEt": "ethoxo"}, "about": "Each species is calculated as one molecule in vacuum, in its lowest form found. Molecules are chosen to fill series, and some have never been made.", "series": ["The ions of MH(OEt), in the gas", "The ions of Zn(OEt)X, in the gas", "The ions of ZnHX, in the gas", "The ions of ZnH₂₋ₙ(OEt)ₙ, in the gas"], "method": {"structure": "The lowest form found of the neutral, a singlet, from starts that the learned potential OrbMol-v2 proposed. It was relaxed in ωB97X-D3(BJ), in PySCF.", "cross_section": "The binary-encounter-Bethe (BEB) model of Kim and Rudd (Phys. Rev. A 50, 3954), a formula with no fitted constant, on the binding and kinetic energies of Hartree–Fock orbitals from PySCF 2.15.1. Those are in def2-TZVP. The level with the largest share (98%) of the orbital that ωB97X-D3(BJ)'s ion lacks is moved to ωB97M-V's vertical ionisation energy, as is any that lies above that, and the others keep Hartree–Fock's energies, which are often too deep. The rates depend strongly on those levels, so they're rougher than the peak. It's the total over all the ions that a collision gives, but leaves out excitation followed by autoionisation. Orbitals of like energies are listed together. Atoms beyond Ne have that basis uncontracted, and SBKJC core potentials, after Huo and Kim (Chem. Phys. Lett. 319, 576). Ionisation from those cores is left out.", "on_G₀W₀'s_levels": "The same sum, on ωB97X-D3(BJ)'s orbitals in that basis, with their binding energies from PySCF's G₀W₀ (density-fitted, by analytic continuation), and with no level moved. Each estimates a band of the photoelectron spectrum, without spin–orbit coupling, though beyond about 20 eV a real band often breaks up into satellites. Levels that DFT puts deeper than 40 eV only keep DFT's energies, and are marked so. A level's make-up is Löwdin's, in the free atoms' orbitals.", "dipole_and_polarisability": "ωB97M-V without its VV10 term, in PySCF, with all electrons in x2c-TZVPPall and diffuse functions. The polarisability is the electronic part alone, from the dipole in small static fields."}, "checks_against_measurements": ["On 13 measured peak cross sections of main-group molecules (etchants, CO2 and halides of Si, Ga, Ge and Sn), BEB on Hartree–Fock's levels is off by a mean of 1.54 Å² (20.6%), and it misses the limits that were set beforehand (20% in values, 50% in their differences, and 85% of those with the right sign). Its mean signed error is -9.8%, and its largest is 3.71 Å². Its differences between related molecules are 38% off, and 10 of the 11 that are clearly not zero have the right sign. On those 13, BEB on G₀W₀'s levels is off by 22.7%, and misses the limits too. On 7 more (alcohols, oxides of nitrogen and C2H2), which are too few to judge, the two are off by 12.5% and 20.6%, or 16.1% and 19.5% with a rough value for SiMe4.", "The rates, and the cross sections away from the peak, aren't checked.", "On 240 measured photoelectron bands up to 20 eV, of 50 small closed-shell molecules with no metal (matched in order), G₀W₀ is off by a mean of 0.24 eV (1.6%) and at most 1.0 eV, which passes the limit of 3% that was set beforehand. On 58 measured first bands of closed shells, many with heavy atoms, G₀W₀ is off by a mean of 0.15 eV (1.3%) and at most 0.5 eV, which passes the limit of 3% that was set beforehand. Radicals' aren't checked.", "On 16 measured polarisabilities (of hydrides, halides, three metallocenes and OsO4), ωB97M-V is off by a mean of 0.31 Å³ (3.6%), which passes the limit of 6% that was set beforehand, as do its trends. It had no case like this one, so this counts as unchecked."], "vertical_ionisation_energy_eV": {"ωB97M-V": 9.5, "PBE0-D3(BJ)": 9.37, "r²SCAN-D4": 9.32, "B2GP-PLYP-D3(BJ)": 9.63, "CCSD(T)": 9.67}, "Hartree–Fock_orbitals_[binding_eV,kinetic_eV,electrons]": [[11.0, 54.4, 2, "moved to the ionisation energy"], [11.3, 51.3, 2], [12.3, 28.1, 2], [14.2, 35.2, 4], [15.4, 58.2, 2], [16.4, 40.6, 2], [17.1, 29.6, 2], [21.2, 200.4, 2], [21.9, 299.5, 8], [22.8, 108.3, 2], [27.2, 41.3, 2], [35.0, 69.5, 2], [106.4, 151.2, 6], [158.7, 79.2, 2], [305.8, 436.0, 4], [557.9, 794.5, 2]], "BEB_cross_section_Å²": {"10 eV": 0.0509, "12 eV": 0.321, "15 eV": 1.17, "20 eV": 3.16, "30 eV": 6.24, "50 eV": 9.06, "70 eV": 9.87, "100 eV": 9.9, "200 eV": 8.37, "500 eV": 5.3, "1000 eV": 3.36}, "its_peak": {"eV": 84, "Å²": 9.99}, "BEB_rate_coefficient_for_Maxwellian_electrons_m³_per_s": {"kT = 2 eV": {"value": 2e-16, "with_the_methods'_highest_and_lowest_ionisation_energies": [1.9e-16, 2.1e-16]}, "kT = 3 eV": {"value": 1.7e-15, "with_the_methods'_highest_and_lowest_ionisation_energies": [1.6e-15, 1.8e-15]}, "kT = 5 eV": {"value": 1.1e-14, "with_the_methods'_highest_and_lowest_ionisation_energies": [1.1e-14, 1.2e-14]}, "kT = 10 eV": {"value": 6.3e-14, "with_the_methods'_highest_and_lowest_ionisation_energies": [6.2e-14, 6.3e-14]}}, "on_G₀W₀'s_levels": {"G₀W₀_levels_[binding_eV,kinetic_eV,electrons,make-up]": [[9.8, 60.3, 2, "72% O 2p"], [10.2, 58.9, 2, "67% O 2p"], [12.0, 32.6, 2, "57% H 1s, 25% Zn 4s"], [13.4, 34.8, 2, "47% C 2p, 37% H 1s"], [13.4, 38.5, 2, "44% C 2p, 32% H 1s"], [14.2, 83.4, 2, "38% C 2p, 33% O 2p"], [15.2, 59.5, 2, "49% C 2p, 20% H 1s"], [16.0, 42.0, 2, "59% C 2p, 26% H 1s"], [17.5, 293.2, 8, "96% Zn 3d"], [17.6, 218.6, 2, "70% Zn 3d"], [20.4, 53.7, 2, "29% C 2s, 27% H 1s"], [24.0, 42.1, 2, "50% C 2s, 27% H 1s"], [29.7, 69.3, 2, "64% O 2s"], [90.8, 150.5, 6, "100% Zn 3p", "DFT's"], [138.0, 78.8, 2, "99% Zn 3s", "DFT's"], [279.9, 435.5, 4, "99% C 1s", "DFT's"], [521.9, 793.9, 2, "100% O 1s", "DFT's"]], "BEB_cross_section_Å²": {"10 eV": 0.017, "12 eV": 0.356, "15 eV": 1.35, "20 eV": 3.52, "30 eV": 6.85, "50 eV": 9.86, "70 eV": 10.7, "100 eV": 10.8, "200 eV": 9.24, "500 eV": 5.91, "1000 eV": 3.75}, "its_peak": {"eV": 86, "Å²": 10.9}, "BEB_rate_coefficient_for_Maxwellian_electrons_m³_per_s": {"kT = 2 eV": 2.2e-16, "kT = 3 eV": 1.9e-15, "kT = 5 eV": 1.3e-14, "kT = 10 eV": 6.9e-14}, "agreement": "Its first level, at 9.80 eV, is 3% above ωB97M-V's vertical ionisation energy. Its peak is 9% above that on Hartree–Fock's levels, and its rate at kT = 3 eV is 11% above theirs."}, "in_ωB97M-V": {"dipole_moment_D": 1.24, "mean_polarisability_Å³": 8.19}, "atoms_in_ωB97X-D3(BJ)_Å": "Zn 0.000 0.000 0.000; H -0.866 -1.217 -0.249; C 1.372 1.946 -1.926; C 1.605 2.301 -0.464; O 1.002 1.402 0.430; H 1.856 2.663 -2.596; H 1.778 0.953 -2.149; H 0.300 1.947 -2.156; H 2.685 2.330 -0.267; H 1.218 3.312 -0.272", "run_times": ["ωB97X-D3(BJ) relaxations of a neutral species, with its vibrations, and its single points in four functionals and with spin–orbit coupling, and its ions at that structure, its Hartree–Fock orbitals and its dipole in small fields, in PySCF (10 atoms): 458 s on 4 vCPUs (AMD EPYC).", "ωB97X-D3(BJ) single points of a neutral and its cation, with the neutral's Hartree–Fock orbitals and G0W0 levels, in PySCF (10 atoms): 33 s on 4 vCPUs (AMD EPYC)."]}